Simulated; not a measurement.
{"fragment": "CH2CHCHC", "formula": "C4H4", "face": "hexagonal MoSi₂(10-11)", "about": "Part of a network of reactions for the thermal atomic layer deposition of MoSi2 on itself. The slab was cut from the crystal at rev-vdW-DF2's lattice (a = 4.612, c = 6.600 Å), and is 6.8 Å thick, with its lowest 45% of atoms held and Si outermost. In rev-vdW-DF2 it had the lowest surface energy, by only 0.7%, of 24 endings of 6 low-index faces that aren't polar, each in its smallest cell, at chemical potentials midway between those of the film's equilibria with its two neighbouring solids. In rev-vdW-DF2's tests of this slab with Cl, CO and an adatom, a finer k-mesh than the energies' moved an energy of adsorption by up to 0.02 eV (1.5%), a wider cell (where the site was the same) by 0.02 eV (1.3%), and more held layers by 0.03 eV (2.0%), where the percentages are of those energies' mean size. The solid MoSi2 of a cycle's reactions is the usual form, against which this one's static energy is +0.028 eV an atom in rev-vdW-DF2. The film is taken to be this form of the crystal, though it may grow in another, or be amorphous.", "method": "Plane-wave PAW DFT. rev-vdW-DF2 made the structures and vibrations, from starts that learned potentials proposed, and r²SCAN+rVV10, optB88-vdW and RPBE are single points on those structures. optB88-vdW is close kin to rev-vdW-DF2, so their agreement shows little, and RPBE has no dispersion, so it binds large fragments too weakly. A star marks what is adsorbed. Each fragment is alone in its cell on a clean face, where a film that grows is crowded and rough. Energies are electronic, with no zero-point energy unless they say so. The slab is Mo18Si42, with its lowest 27 atoms held, in a cell of 1.07 nm² by 22.5 Å, with a dipole correction. Its k-mesh is 2×2 shifted for structures and 3×3 for energies, which are extrapolated from a Gaussian smearing of 0.2 eV. Each energy had a search for lower electronic states. rev-vdW-DF2's also tested for a magnet, and the other methods have spin only where it found one. Free molecules and solids were relaxed in rev-vdW-DF2 too, in cells and meshes of their own, and each method has one cutoff for them and the slab. Atoms count as bonded within 1.22 times the sum of their covalent radii plus 0.1 Å, and hollows of different stacking aren't told apart. Wavenumbers are with the slab held still, so by the reduced mass the stretch of a bond to one of its atoms is too low, by up to about half where that atom is much the lighter.", "search": "The learned potential PET-MAD relaxed 112 starts, which were made by docking it at random sites. It then tried 64 changes to the lowest. Another learned potential relaxed 144 more starts. DFT relaxed 5 of the proposed structures.", "known_errors": ["Against 9 binding energies of H, O and small molecules on Ru, Rh and Ir, derived from measurements, the mean absolute error was 0.33 eV (29% of the mean size) in rev-vdW-DF2, 0.49 (43%) in r²SCAN+rVV10, 0.33 (29%) in optB88-vdW and 0.29 (25%) in RPBE. In rev-vdW-DF2, all of them were too strong. RPBE's error is mostly that of NH₃ and two alkanes, which it binds too weakly or not at all. In rev-vdW-DF2, 7 differences between them of over 0.2 eV (0.61 on average) were 25% off, and 100% had the right sign. So rev-vdW-DF2 missed our pass mark (0.2 eV and 25%, with differences under 50% off and 85% right in sign). Trends between faces are barely tested. No measured case had a halogen, a precursor or a large ligand, or was on Mo or a compound.", "A random 75 early fragments were searched again, about three times as hard and from another seed. In rev-vdW-DF2 that found a state over 0.1 eV lower (3% of a mean formation energy) in 6 of them, by at most 0.8 eV. The larger ones among them had had about 50 to 65 starts on PET-MAD, where later ones have 112."], "first_starts_that_became_something_else_on_PET-MAD": {"CH2CH(C)CH*": 1, "cyclo[CCH(CH2)CH]*": 1}, "formation_energy_eV": {"reaction": "4 CH4(g) → CH2CHCHC* + 6 H2(g)", "rev-vdW-DF2": 4.1, "r²SCAN+rVV10": 4.46, "optB88-vdW": 4.11, "RPBE": 5.33, "range": "1.23 eV, 27% of their mean size (0.36 eV without RPBE)", "signs": "agree"}, "in_rev-vdW-DF2": {"bonded": "C to 1 Mo and 3 Si; C to 1 Si", "bonds_to_the_slab_Å": {"C1–Si(s)": [1.93, 1.98, 2.14], "C1–Mo(s)": [2.57], "C6–Si(s)": [1.91]}, "own_bonds_Å": {"C1–C2": 1.48, "C2–H3": 1.1, "C2–C4": 1.35, "C4–H5": 1.09, "C4–C6": 1.49, "C6–H7": 1.1, "C6–H8": 1.11}, "bader_charge_e": -2.24, "bader_charges_e": {"C1": -1.67, "C2": -0.01, "H3": 0.02, "C4": -0.01, "H5": 0.03, "C6": -0.65, "H7": 0.03, "H8": 0.03}, "work_function_eV": {"clean": 5.07, "with_it": 4.53}, "d_band_centre_of_the_bonded_atoms_when_clean_eV": -0.28, "largest_move_of_a_slab_atom_Å": 0.49, "poses_and_their_eV_above_it_on_the_structures_mesh": [["C to 1 Mo and 3 Si; C to 1 Si", 0.0], ["C to 1 Mo and 3 Si; C to 1 Si", 0.05], ["C to 1 Mo and 2 Si; C to 1 Mo; C to 1 Si (×2)", 0.07], ["C to 1 Mo and 1 Si; C to 1 Si", 0.26], ["C to 1 Mo and 2 Si; C to 1 Si (×2)", 0.26]], "structure_Å": "C1 0.00 0.00 0.24; C2 0.10 0.39 1.66; H3 -0.82 0.26 2.24; C4 1.15 0.91 2.32; H5 1.01 1.18 3.37; C6 2.50 1.18 1.74; H7 3.03 1.96 2.30; H8 3.13 0.27 1.82; Mo(s) 0.46 1.61 -1.71; Si(s) 1.35 -0.73 -1.02; Si(s) -1.69 0.30 -0.64; Si(s) -0.69 -2.01 0.01; Si(s) 2.49 1.69 -0.10"}, "run_times": ["a search for a fragment's poses with the learned potential PET-MAD (68 atoms): 396 s on 16 vCPUs (AMD EPYC).", "relaxations with a learned potential, and not DFT (68 atoms): 29 s on one shared H100.", "rev-vdW-DF2 relaxation of a slab, 6 runs (60 to 68 atoms): 35 to 108 s each on 16 vCPUs (Intel Xeon).", "rev-vdW-DF2 single point on a slab, with a search for lower electronic states, 3 runs (60 to 68 atoms): 17 to 202 s each on 16 vCPUs (AMD EPYC).", "r²SCAN+rVV10 single point on a slab, with a search for lower electronic states, 2 runs (60 to 68 atoms): 59 to 61 s each on 16 vCPUs (AMD EPYC).", "optB88-vdW single point on a slab, with a search for lower electronic states, 2 runs (60 to 68 atoms): 44 to 101 s each on 16 vCPUs (Intel Xeon).", "RPBE single point on a slab, with a search for lower electronic states, 2 runs (60 to 68 atoms): 15 to 34 s each on 16 vCPUs (AMD EPYC, Intel Xeon).", "rev-vdW-DF2 force constants of an adsorbate by finite differences in the DFT code, 2 runs (68 atoms): 340 to 344 s each on 16 vCPUs (Intel Xeon)."]}